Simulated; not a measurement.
{"material": "amorphous SiO₂/largely crystalline HfO₂ with an oxide layer of 75% Ge and 25% Th", "family": "dipole layers between amorphous silica and largely crystalline hafnia", "design": {"dopant": "Ge", "codopant": "Th", "share": 25}, "added_cations_1e14_per_cm2": {"Ge": 5.44, "Th": 1.81}, "method": "Learned potentials made this structure. NEP89 quenched the two films, and PET-MAD relaxed them, and then, with every mass set to 25 u, melted the middle of the stack at 5000 K, held it at 3200 K for 4.5 ps, cooled it to 1400 K in 9 ps and then to 100 K, and relaxed it. r²SCAN at 500 eV (PAW, Γ point, dipole correction) then relaxed it for up to 12 steps, towards 0.12 eV/Å. Atoms tagged 0 stayed where the potentials put them, and those tagged 2 moved as one body. The undoped stacks' and crystalline oxides' values were calculated beforehand in the DFT code, with the same PAW files. A threshold shift is the vacuum step of a blank, which is the same stack with a layer of HfO₂, less this stack's.", "check_against_measurements": "This method missed its check: for six elements, differences between mean shifts were 0.32 V off, where 0.25 was allowed and predicting no change gives 0.44. That supports a large change's direction, and not its size. The other quantities are unchecked. No measured shift was compared for Ge. No measured shift was compared for Th.", "limits": "There is no silicon channel, gate metal or fixed charge, and the layer was put at the interface by hand. The potentials have no explicit long-range electrostatics. PET-MAD's energies favour large dipoles more than r²SCAN's do, so it probably exaggerates differences between layers. The slab's free faces can set its gap. The melt's height is fixed by an assumed volume for each oxide, which the added thickness mostly repeats.", "note": "This is one small glass. Its step scatters from glass to glass by 0.6 to 1.2 V, depending on the layer, so only the mean of many is a prediction. A state's shares are as the DFT code divides it among the atoms, and another division would give other shares.", "zero_of_the_shifts": "The blank only adds HfO₂ to HfO₂, which should shift nothing, yet its vacuum step lies 0.26 ± 0.05 V from that of the stack with no layer, for an unknown cause. So the zero of these shifts is unsure by about that much, and those from the blank were mostly more negative than the measured ones. This layer's mean shift is negative from the blank and positive from the stack with no layer, so the calculation doesn't show which way it moves a threshold.", "threshold_shift_of_all_cells_V": {"mean": -0.106, "standard_error": 0.07, "cells": 124, "mean_from_the_stack_with_no_layer": 0.166}, "r2SCAN": {"vacuum_step_hafnia_less_silica_eV": -2.762, "slab_gap_eV": 3.856, "highest_filled_state_shares": {"Si": 0.03, "O": 0.95, "Hf": 0.0, "Ge": 0.01, "Th": 0.0}, "lowest_empty_state_shares": {"Si": 0.0, "O": 0.41, "Hf": 0.56, "Ge": 0.02, "Th": 0.01}, "threshold_shift_V": 0.457, "largest_force_left_eV_per_angstrom": 0.061, "dopants": {"Ge": {"effective_coordination_number": 4.24, "oxygen_bond_angstrom": 1.78, "share_of_its_oxygens_on_Si": 0.39, "share_of_its_oxygens_on_Hf": 0.39}, "Th": {"effective_coordination_number": 5.24, "oxygen_bond_angstrom": 2.316, "share_of_its_oxygens_on_Si": 0.15, "share_of_its_oxygens_on_Hf": 0.54}}, "Si_O_Si_bridges": 42, "oxygens_on_one_Si": 12, "O_O_bonds": 0}, "structure_from_the_learned_potentials": {"cell_angstrom": [10.5, 10.5, 29.0], "elements": "Si O Si Si Si O O Si O O Si O O O O O Si O Si O O O O Si O Si Si O O O O Si O O O Si Si Si O O O Si Si Si Si O Si O O O O O O Si O O Si O O O O O O O O O Si O O Si O O Hf Hf O O O O Hf O Hf O O O O O O O Hf O O O O Hf Hf O O O Hf Hf O O Hf Hf O O O Hf O O O O O O O Hf Hf O Hf O O O O O O O O Hf O Hf O Hf Hf O O Hf O Hf O Hf O Hf Hf O Ge O O Ge O O Ge Ge Ge O Th O Th O O O O O Ge O O O O O", "tags": "000101000001100001110101011000110100001110110110101011000011010011101011212221211122111211212222122122212211221122212211112211121211211221221111111111111111111111111111", "positions_angstrom": [[4.517, 4.554, 6.064], [3.075, 4.313, 6.758], [4.161, 9.939, 6.081], [8.755, 0.997, 13.496], [8.043, 7.101, 6.147], [4.284, 5.827, 11.652], [4.951, 3.144, 5.408], [3.866, 0.668, 8.562], [1.1, 3.578, 8.424], [8.564, 9.489, 8.513], [5.426, 1.963, 6.425], [9.896, 10.439, 10.715], [3.881, 7.086, 15.828], [9.339, 2.092, 8.152], [1.422, 2.11, 6.317], [8.844, 5.83, 5.55], [1.598, 0.598, 6.898], [8.553, 2.037, 12.315], [3.74, 5.141, 13.034], [7.029, 9.991, 10.626], [9.036, 8.365, 6.209], [2.711, 6.184, 13.702], [6.899, 2.22, 6.99], [8.351, 6.985, 11.694], [2.257, 0.732, 8.376], [5.417, 6.702, 10.848], [8.58, 9.568, 10.133], [7.51, 6.721, 7.645], [4.508, 1.939, 7.779], [8.569, 0.456, 6.256], [3.024, 3.669, 12.918], [2.725, 7.442, 14.745], [5.689, 4.797, 7.171], [9.31, 8.867, 15.51], [2.621, 10.382, 5.862], [6.006, 6.187, 7.943], [9.541, 4.578, 6.266], [8.461, 1.982, 6.771], [4.529, 0.396, 10.008], [5.766, 5.898, 9.498], [3.057, 8.842, 13.992], [9.264, 9.726, 7.045], [10.216, 7.497, 15.919], [3.219, 9.97, 12.842], [1.624, 3.633, 6.871], [5.092, 5.008, 14.018], [0.497, 0.32, 11.908], [5.227, 0.574, 5.61], [5.016, 8.195, 10.31], [0.638, 4.596, 6.007], [1.156, 1.842, 12.15], [5.017, 7.252, 7.223], [8.792, 8.029, 10.546], [5.4, 9.721, 10.763], [9.304, 4.631, 7.9], [4.519, 5.859, 5.073], [5.155, 7.275, 5.596], [0.322, 10.137, 7.09], [7.607, 10.299, 13.653], [3.288, 1.004, 13.397], [6.736, 7.377, 5.212], [4.72, 9.761, 12.246], [4.384, 8.617, 5.175], [4.37, 9.854, 7.721], [6.718, 6.9, 11.785], [1.859, 9.883, 11.893], [2.249, 2.267, 13.316], [8.979, 3.137, 5.749], [9.077, 9.787, 18.407], [10.008, 3.449, 8.785], [1.226, 7.581, 15.359], [9.715, 3.404, 10.364], [3.735, 2.897, 22.407], [1.796, 6.263, 19.756], [8.978, 1.486, 21.921], [3.737, 1.525, 23.881], [1.988, 4.015, 22.104], [3.76, 0.142, 20.202], [0.236, 2.901, 22.402], [7.319, 2.637, 20.286], [5.522, 1.197, 19.835], [9.369, 6.27, 15.332], [5.484, 1.487, 21.921], [3.733, 6.785, 23.852], [7.477, 4.475, 15.117], [2.081, 10.233, 18.437], [7.667, 7.157, 17.864], [1.99, 9.272, 22.093], [5.422, 6.524, 19.809], [4.145, 3.204, 16.566], [7.236, 4.346, 23.925], [0.136, 7.791, 20.202], [3.732, 4.343, 23.927], [0.239, 8.155, 22.373], [5.484, 5.493, 23.49], [8.984, 4.012, 22.11], [0.588, 0.177, 16.454], [3.742, 9.581, 23.911], [8.989, 0.231, 23.498], [0.491, 9.002, 18.647], [5.484, 4.013, 22.115], [0.238, 4.346, 23.919], [7.238, 8.152, 22.377], [3.641, 3.875, 18.336], [0.235, 6.785, 23.844], [5.481, 6.74, 21.899], [8.503, 4.516, 18.326], [8.714, 6.432, 19.531], [5.493, 9.27, 22.096], [1.988, 6.745, 21.894], [7.212, 0.069, 19.919], [1.867, 4.792, 18.242], [7.233, 1.527, 23.882], [0.24, 9.583, 23.911], [0.238, 1.526, 23.872], [9.058, 1.0, 19.875], [3.74, 8.153, 22.374], [7.233, 6.786, 23.853], [9.134, 0.532, 16.56], [3.951, 7.964, 20.343], [10.453, 5.32, 19.676], [5.3, 10.363, 18.243], [8.98, 6.742, 21.895], [7.242, 9.582, 23.916], [3.694, 5.433, 19.858], [3.727, 2.646, 19.985], [5.271, 7.806, 18.14], [1.987, 5.493, 23.483], [3.413, 0.455, 16.238], [7.233, 2.899, 22.408], [0.267, 2.597, 20.151], [7.06, 9.109, 18.364], [8.985, 5.493, 23.485], [7.236, 10.327, 16.662], [7.205, 7.903, 20.209], [5.491, 0.231, 23.5], [1.992, 1.489, 21.919], [0.02, 3.729, 18.3], [8.988, 9.27, 22.093], [1.991, 0.231, 23.497], [10.244, 3.883, 16.333], [1.981, 1.228, 19.815], [3.726, 9.131, 18.768], [10.251, 7.466, 17.529], [8.91, 3.845, 11.897], [6.673, 7.933, 14.976], [7.12, 4.141, 12.19], [6.457, 3.85, 13.743], [9.841, 4.052, 13.458], [8.816, 7.698, 13.084], [9.321, 4.535, 15.03], [1.915, 1.325, 16.301], [6.994, 3.885, 18.986], [0.302, 0.031, 20.141], [5.94, 6.355, 16.184], [1.66, 2.32, 14.856], [5.398, 1.387, 16.106], [5.581, 4.972, 18.229], [2.18, 7.731, 18.481], [1.813, 2.281, 17.889], [7.091, 5.305, 20.191], [9.264, 1.904, 18.07], [8.035, 8.708, 14.235], [9.091, 5.608, 11.448], [6.044, 2.465, 18.246], [5.908, 2.298, 14.198], [8.79, 1.663, 14.99], [10.135, 0.119, 13.28]]}, "structure_after_r2SCAN": {"cell_angstrom": [10.5, 10.5, 29.0], "elements": "Si O Si Si Si O O Si O O Si O O O O O Si O Si O O O O Si O Si Si O O O O Si O O O Si Si Si O O O Si Si Si Si O Si O O O O O O Si O O Si O O O O O O O O O Si O O Si O O Hf Hf O O O O Hf O Hf O O O O O O O Hf O O O O Hf Hf O O O Hf Hf O O Hf Hf O O O Hf O O O O O O O Hf Hf O Hf O O O O O O O O Hf O Hf O Hf Hf O O Hf O Hf O Hf O Hf Hf O Ge O O Ge O O Ge Ge Ge O Th O Th O O O O O Ge O O O O O", "tags": "000101000001100001110101011000110100001110110110101011000011010011101011212221211122111211212222122122212211221122212211112211121211211221221111111111111111111111111111", "positions_angstrom": [[4.517, 4.554, 6.064], [3.075, 4.313, 6.758], [4.161, 9.939, 6.081], [8.666, 1.092, 13.394], [8.043, 7.101, 6.147], [4.19, 5.909, 11.586], [4.951, 3.144, 5.408], [3.866, 0.668, 8.562], [1.1, 3.578, 8.424], [8.564, 9.489, 8.513], [5.426, 1.963, 6.425], [9.828, 10.491, 10.699], [3.73, 7.12, 15.758], [9.339, 2.092, 8.152], [1.422, 2.11, 6.317], [8.844, 5.83, 5.55], [1.598, 0.598, 6.898], [8.458, 2.119, 12.212], [3.616, 5.223, 12.947], [6.978, 10.035, 10.609], [9.036, 8.365, 6.209], [2.571, 6.254, 13.612], [6.899, 2.22, 6.99], [8.271, 7.037, 11.67], [2.257, 0.732, 8.376], [5.365, 6.757, 10.82], [8.527, 9.612, 10.118], [7.51, 6.721, 7.645], [4.508, 1.939, 7.779], [8.569, 0.456, 6.256], [2.933, 3.74, 12.82], [2.584, 7.495, 14.674], [5.689, 4.797, 7.171], [9.189, 8.958, 15.446], [2.621, 10.382, 5.862], [6.006, 6.187, 7.943], [9.541, 4.578, 6.266], [8.461, 1.982, 6.771], [4.489, 0.432, 10.024], [5.768, 5.929, 9.504], [2.942, 8.914, 13.968], [9.264, 9.726, 7.045], [10.069, 7.571, 15.844], [3.144, 10.024, 12.803], [1.624, 3.633, 6.871], [4.968, 5.093, 13.933], [0.435, 0.382, 11.864], [5.227, 0.574, 5.61], [4.969, 8.245, 10.282], [0.638, 4.596, 6.007], [1.102, 1.901, 12.054], [5.017, 7.252, 7.223], [8.729, 8.082, 10.546], [5.358, 9.757, 10.763], [9.304, 4.631, 7.9], [4.519, 5.859, 5.073], [5.155, 7.275, 5.596], [0.322, 10.137, 7.09], [7.542, 10.38, 13.527], [3.22, 1.07, 13.342], [6.736, 7.377, 5.212], [4.654, 9.78, 12.243], [4.384, 8.617, 5.175], [4.37, 9.854, 7.721], [6.637, 6.97, 11.801], [1.789, 9.937, 11.858], [2.176, 2.334, 13.22], [8.979, 3.137, 5.749], [8.941, 9.911, 18.277], [10.008, 3.449, 8.785], [1.082, 7.638, 15.29], [9.712, 3.453, 10.354], [3.611, 3.043, 22.24], [1.652, 6.407, 19.577], [8.854, 1.632, 21.755], [3.613, 1.671, 23.714], [1.864, 4.161, 21.938], [3.642, 0.287, 20.05], [0.112, 3.046, 22.235], [7.186, 2.795, 20.129], [5.399, 1.347, 19.672], [9.2, 6.351, 15.28], [5.359, 1.632, 21.754], [3.609, 6.93, 23.685], [7.341, 4.567, 15.008], [1.947, 10.377, 18.319], [7.51, 7.296, 17.691], [1.866, 9.418, 21.926], [5.288, 6.67, 19.643], [4.022, 3.311, 16.425], [7.111, 4.491, 23.759], [0.019, 7.932, 20.052], [3.608, 4.488, 23.76], [0.114, 8.301, 22.206], [5.359, 5.639, 23.324], [8.86, 4.158, 21.943], [0.469, 0.269, 16.361], [3.617, 9.727, 23.744], [8.864, 0.376, 23.332], [0.362, 9.152, 18.501], [5.359, 4.159, 21.948], [0.113, 4.491, 23.753], [7.114, 8.297, 22.21], [3.49, 4.024, 18.164], [0.11, 6.931, 23.678], [5.357, 6.886, 21.732], [8.378, 4.656, 18.152], [8.6, 6.59, 19.333], [5.368, 9.415, 21.929], [1.864, 6.89, 21.728], [7.079, 0.216, 19.775], [1.715, 4.933, 18.085], [7.108, 1.673, 23.716], [0.116, 9.728, 23.744], [0.113, 1.672, 23.705], [8.931, 1.121, 19.727], [3.615, 8.298, 22.208], [7.108, 6.931, 23.687], [9.015, 0.641, 16.431], [3.827, 8.117, 20.176], [10.312, 5.452, 19.538], [5.182, 10.51, 18.101], [8.855, 6.887, 21.729], [7.118, 9.728, 23.75], [3.555, 5.586, 19.678], [3.603, 2.794, 19.813], [5.139, 7.951, 17.984], [1.863, 5.639, 23.317], [3.295, 0.54, 16.187], [7.109, 3.045, 22.241], [0.14, 2.729, 20.008], [6.918, 9.257, 18.215], [8.861, 5.639, 23.319], [7.109, 10.475, 16.525], [7.093, 8.048, 20.042], [5.366, 0.377, 23.333], [1.867, 1.634, 21.753], [-0.119, 3.86, 18.165], [8.864, 9.416, 21.927], [1.867, 0.377, 23.33], [10.135, 3.97, 16.206], [1.856, 1.364, 19.668], [3.6, 9.282, 18.598], [10.093, 7.542, 17.464], [8.82, 3.914, 11.815], [6.525, 8.097, 14.863], [7.018, 4.216, 12.08], [6.333, 3.948, 13.617], [9.729, 4.13, 13.382], [8.746, 7.743, 13.065], [9.183, 4.623, 14.932], [1.799, 1.415, 16.192], [6.865, 4.035, 18.818], [0.173, 0.163, 19.999], [5.835, 6.471, 16.052], [1.565, 2.404, 14.75], [5.272, 1.496, 15.963], [5.445, 5.107, 18.071], [2.048, 7.879, 18.321], [1.689, 2.408, 17.752], [6.965, 5.454, 20.017], [9.144, 2.022, 17.931], [7.932, 8.798, 14.145], [8.998, 5.665, 11.386], [5.95, 2.6, 18.076], [5.808, 2.389, 14.058], [8.657, 1.779, 14.881], [10.073, 0.242, 13.247]]}, "run_times": ["melt and quench of 2 cells with the learned potential PET-MAD, 64 runs (168 atoms): 2,076 to 5,942 s each on 4 vCPUs (AMD EPYC, Intel Xeon).", "r²SCAN relaxation, 127 runs (168 atoms): 163 to 1,431 s each on 16 vCPUs (AMD EPYC, Intel Xeon).", "HSE06 single point, 4 runs (168 atoms): 518 to 877 s each on 16 vCPUs (AMD EPYC, Intel Xeon)."]}